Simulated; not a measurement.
{"case": "C in place of As at the interface of Ag(110) on GaAs(110)", "method": "The results below are calculated by density functional theory, and not measured. Each follows the name of its functional. The learned potential PET-MAD relaxed 54 starting structures. From its lowest and displacements of the best, r²SCAN in our DFT code (PAW, 500 eV, Gaussian smearing of 0.1 eV) relaxed 12 to 0.02 eV/Å on a shifted 3×3 k-mesh, and gave the listed sites' values on 6×6. The slab has a dipole correction. Its two ends are held, at the distance that PET-MAD's relaxation or else the clean cell gave, unless r²SCAN's stress across it was over 0.3 GPa and so reset that. HSE06, also in our DFT code, ran on the whole cell at r²SCAN's structures. Its value is its difference from r²SCAN on 4×4, added to r²SCAN's. Taking that on 3×3 instead moves the energies and shifts that are given by up to 0.02 eV. Band edges are the bulk crystal's in the same functional, placed in the cell by the potential at its atoms. For the lower density, only each region's lowest site, and any undistorted rival of a distorted one, were relaxed again by r²SCAN in a wider cell, with spin where they had it and values on 3×3. The meshes leave a change of under about 0.03 eV between the densities unresolved. A site has spin only where a moment is given. Nothing has spin–orbit coupling.", "check_against_measurements": "Too few measurements were found to check this method on compounds: r²SCAN missed 5 measured shifts of the barrier, all but one by hydrogen at an unknown density, by 0.06 eV (root mean square), against 0.14 eV for guessing no change. At contacts on Si and Ge the same method failed its checks of both segregation energies and shifts. No measurement tested a segregation or partition energy at a contact on a compound, which site is lowest, the barriers themselves, or any value in HSE06 or at the lower density.", "numerical_checks": "In 24 cases at contacts, r²SCAN single points in VASP came within 0.08 eV of our DFT code's for one segregation energy each and any shift, and a finer k-mesh moved those by up to 0.04 eV. A longer search found no lower site for that energy but for a form of Se in Si that only a dense sheet can take. A slab thinner by a fifth moved four dopants' energies at one contact by up to 0.07 eV from the semiconductor's interior and 0.13 eV from the metal's.", "limits": "This is one ordered interface at 0 K, with one dopant atom in each cell. It has no steps, dislocations, vacancies, clusters or second phases, which can dominate a real sample, and nothing tests whether so much of the dopant would dissolve.", "interface": "Calculated figures here are r²SCAN's, unless another method is named. Ag (fcc, space group Fm-3m, with a = 4.11 Å before straining) is laid with its (110) face on GaAs(110), and its [0 0 1] direction along the semiconductor's [1 −1 0]. The semiconductor has r²SCAN's own lattice, and the contact is strained to fit it, by −2.4% both along that direction and across it. That leaves it under a mean compression of 2.5 GPa, which a relaxed film lacks. That stress raises a dopant's energy inside the contact by about 0.08 eV for each 5 Å³ that it adds, and does the opposite for one that shrinks the crystal. This orientation was picked because it fits a small cell, and needn't be the one in which a real film grows. The GaAs ends in a plane of 2 Ga and 2 As. The next plane has 2 Ag, and the one over it 4 Ag. The bonds from the semiconductor to the contact, up to 1.2 times the sum of the covalent radii, are 4 Ga–Ag of 2.59 to 2.78 Å and 4 As–Ag of 2.62 to 2.81 Å. The slab has 30 Å of the semiconductor under 15 Å of the contact. The contact's far face is held on the strained crystal's sites, and is bare. Hydrogen closes every bond of the semiconductor's far face. The learned potential PET-MAD searched over where the contact begins and how the two lie, with single atoms of Ag added or removed, and r²SCAN relaxed 9 of its lowest structures. The lowest of those was taken. Short anneals with that potential then found no lower arrangement of the same atoms. The search may have missed a lower structure, and kept only abrupt ones, so any mixing or further reaction of the two crystals is left out. The structure wasn't compared with a measured one.", "definitions": "The segregation energy is that of the cell with C on the lowest site found at the interface, less that with it on the lowest found in one side's interior, both in place of As. It is negative where the dopant prefers the interface, which reaches from about 3.7 Å under the boundary to 4.2 Å over it. The boundary is the height at which GaAs, below, meets Ag. The energies in sites count from that lowest site at the interface. Every cell is neutral and has one dopant, so in an interior too the dopants form a sheet. Its carriers can pass to the other side, 1 to 2 nm away, so that reference isn't a bulk crystal's at a set Fermi level. The shift is the doped cell's barrier for electrons less the clean cell's, from the electrostatic potential at the deep atoms of each side, so that it includes any band bending in the first 1 to 2 nm. The barrier for holes changes by as much the other way. A barrier lies between the Fermi level and a band edge of bulk GaAs, and is negative where the Fermi level is in that band. It wasn't tried in place of Ga or Ag or as an interstitial, where it may lie lower.", "warnings": ["Some of these results are doubtful; see the notes after them."], "dopant_density_in_1e14_per_cm2": 2.2, "segregation_energy_eV": {"from the interior of GaAs": {"r2SCAN": -0.52, "HSE06": -0.67}}, "electron_barrier_shift_eV": {"r2SCAN": 0.19, "HSE06": 0.24}, "lowest_site_at_the_interface": {"relaxed_in": "r2SCAN", "place": "the second atomic layer of GaAs", "sort": "in place of As", "height_over_the_boundary_A": -2.7, "neighbours": "4 Ga at 2.02 to 2.07 Å", "replaces_atom": 58}, "barriers_eV": {"r2SCAN": {"clean": {"for electrons": 0.58, "for holes": 0.38}, "doped": {"for electrons": 0.77, "for holes": 0.19}}, "HSE06": {"clean": {"for electrons": 0.81, "for holes": 0.54}, "doped": {"for electrons": 1.05, "for holes": 0.3}}}, "at_a_lower_density_in_r2SCAN": {"dopant_density_in_1e14_per_cm2": 0.73, "segregation_energy_eV": {"from the interior of GaAs": -0.36}, "electron_barrier_shift_eV": 0.08, "neighbours_at_the_interface": "4 Ga at 2.03 to 2.04 Å"}, "sites": [{"relaxed_in": "r2SCAN", "place": "the interior of GaAs", "sort": "in place of As", "height_over_the_boundary_A": -16.7, "neighbours": "4 Ga at 2.03 to 2.06 Å", "replaces_atom": 30, "counts_as_the_interface": false, "energy_eV": {"r2SCAN": 0.52, "HSE06": 0.67}, "raises_the_upper_ends_levels_against_the_lowers_by_eV": {"r2SCAN": -0.43}}, {"relaxed_in": "r2SCAN", "place": "the fifth atomic layer of GaAs", "sort": "in place of As", "height_over_the_boundary_A": -8.7, "neighbours": "4 Ga at 2.02 to 2.06 Å", "replaces_atom": 38, "counts_as_the_interface": false, "energy_eV": {"r2SCAN": 0.35}, "raises_the_upper_ends_levels_against_the_lowers_by_eV": {"r2SCAN": -0.37}}, {"relaxed_in": "r2SCAN", "place": "the second atomic layer of GaAs", "sort": "in place of As", "height_over_the_boundary_A": -2.7, "neighbours": "4 Ga at 2.02 to 2.07 Å", "replaces_atom": 58, "counts_as_the_interface": true, "energy_eV": {"r2SCAN": 0.0, "HSE06": 0.0}, "electron_barrier_shift_eV": {"r2SCAN": 0.19, "HSE06": 0.24}}, {"relaxed_in": "r2SCAN", "place": "the first atomic layer of GaAs", "sort": "in place of As", "height_over_the_boundary_A": -0.6, "neighbours": "3 Ga at 2.01 to 2.04 Å and 2 Ag at 2.42 to 2.56 Å", "replaces_atom": 60, "counts_as_the_interface": true, "energy_eV": {"r2SCAN": 0.3}, "electron_barrier_shift_eV": {"r2SCAN": -0.05}}], "change_in_an_electrons_potential_energy": {"about": "In r²SCAN, with the dopant on that lowest site: the median over the other atoms in slices of 4 Å, against the deep atoms of GaAs.", "height_over_the_boundary_A": [-30, -26, -22, -18, -14, -10, -6, -1, 2, 6, 10, 14], "eV": [0.0, 0.0, 0.0, 0.0, 0.01, 0.02, 0.07, -0.13, -0.17, -0.19, -0.19, -0.19]}, "structures": {"about": "Cartesian positions in Å, both relaxed in r²SCAN. The doped one has the lowest site at the interface, and began from PET-MAD's relaxed structure. Atoms count from 1.", "cell": [[4.007, 5.6668, 0.0], [-4.007, 5.6668, 0.0], [0.0, 0.0, 60.4592]], "boundary_z": 38.57, "held_atoms": [1, 2, 3, 4, 11, 12, 13, 14, 21, 22, 23, 24, 88, 89, 95, 96, 102, 103, 109, 110], "clean": ["Ga -0.028 11.246 7.783", "As -2.031 6.986 7.973", "Ga 1.976 2.842 9.894", "As -0.028 9.918 9.851", "Ga 3.982 5.660 11.856", "As -2.029 7.076 11.876", "Ga 1.980 2.829 13.872", "As -0.023 9.913 13.862", "Ga 3.986 5.662 15.865", "As -2.025 7.079 15.871", "Ga -0.028 5.579 7.782", "As 1.976 6.986 7.973", "Ga 1.976 8.509 9.893", "As -0.028 4.252 9.850", "Ga -0.025 5.660 11.856", "As 1.978 7.076 11.876", "Ga 1.980 8.496 13.872", "As -0.023 4.246 13.862", "Ga -0.021 5.662 15.865", "As 1.982 7.079 15.871", "H -0.028 10.372 6.501", "H -2.032 7.871 6.754", "H -0.028 4.705 6.500", "H 1.976 7.870 6.754", "Ga 1.984 2.829 17.872", "As -0.019 9.913 17.869", "Ga 3.990 5.662 19.872", "As -2.021 7.080 19.874", "Ga 1.988 2.829 21.876", "As -0.015 9.914 21.874", "Ga 3.994 5.663 23.877", "As -2.017 7.081 23.878", "Ga 1.992 2.830 25.881", "As -0.011 9.914 25.880", "Ga 3.997 5.664 27.883", "As -2.013 7.081 27.884", "Ga 1.996 2.831 29.887", "As -0.008 9.915 29.886", "Ga 1.984 8.496 17.872", "As -0.019 4.247 17.869", "Ga -0.017 5.663 19.872", "As 1.986 7.080 19.874", "Ga 1.988 8.496 21.876", "As -0.015 4.247 21.875", "Ga -0.013 5.663 23.877", "As 1.990 7.081 23.878", "Ga 1.992 8.497 25.880", "As -0.011 4.247 25.880", "Ga -0.010 5.663 27.883", "As 1.994 7.081 27.884", "Ga 1.996 8.498 29.887", "As -0.008 4.248 29.886", "Ga 4.001 5.667 31.888", "As -2.009 7.083 31.891", "Ga 2.003 2.837 33.893", "As -0.002 9.916 33.890", "Ga 3.990 5.670 35.896", "As -2.007 7.099 35.913", "Ga 2.005 2.817 37.994", "As 0.007 9.939 37.948", "Ga -0.006 5.667 31.888", "As 1.998 7.083 31.891", "Ga 2.003 8.504 33.893", "As -0.002 4.250 33.890", "Ga -0.017 5.670 35.896", "As 2.000 7.099 35.913", "Ga 2.005 8.484 37.994", "As 0.007 4.272 37.948", "Ag 3.066 4.919 40.509", "Ag 1.040 6.360 42.036", "Ag -0.950 7.776 43.497", "Ag -0.941 4.919 40.509", "Ag -1.020 2.126 40.489", "Ag 1.029 9.185 41.992", "Ag 3.034 4.931 43.473", "Ag -2.967 6.360 42.036", "Ag -0.950 2.109 43.497", "Ag 1.043 6.365 39.136", "Ag -1.020 7.793 40.489", "Ag 1.029 3.518 41.992", "Ag -0.973 4.931 43.473", "Ag -2.964 6.365 39.136", "Ag 1.045 3.523 45.007", "Ag -0.958 4.939 46.463", "Ag -2.964 6.355 47.982", "Ag -0.955 2.108 49.489", "Ag 1.046 9.189 50.964", "Ag 3.049 4.941 52.467", "Ag 1.044 6.358 53.959", "Ag 1.042 6.357 44.995", "Ag -0.962 7.772 46.478", "Ag 1.046 3.522 47.988", "Ag -0.963 4.941 49.484", "Ag -2.961 6.357 50.967", "Ag -0.958 2.108 52.467", "Ag 1.044 9.191 53.959", "Ag 1.045 9.189 45.007", "Ag 3.049 4.939 46.463", "Ag 1.044 6.355 47.982", "Ag -0.955 7.774 49.489", "Ag 1.046 3.522 50.964", "Ag -0.958 4.941 52.467", "Ag -2.963 6.358 53.959", "Ag -2.965 6.357 44.995", "Ag -0.962 2.106 46.478", "Ag 1.046 9.189 47.988", "Ag 3.045 4.941 49.484", "Ag 1.046 6.357 50.967", "Ag -0.958 7.775 52.467", "Ag 1.044 3.524 53.959"], "doped": ["Ga -0.028 11.246 8.142", "As -2.031 6.986 8.332", "Ga 1.976 2.842 10.253", "As -0.028 9.918 10.210", "Ga 3.972 5.657 12.217", "As -2.038 7.073 12.235", "Ga 1.963 2.823 14.233", "As -0.040 9.907 14.221", "Ga 3.961 5.652 16.226", "As -2.049 7.070 16.232", "Ga -0.028 5.579 8.141", "As 1.976 6.986 8.332", "Ga 1.976 8.509 10.252", "As -0.028 4.252 10.209", "Ga -0.035 5.657 12.216", "As 1.969 7.073 12.234", "Ga 1.964 8.490 14.231", "As -0.040 4.240 14.220", "Ga -0.046 5.652 16.225", "As 1.958 7.070 16.229", "H -0.028 10.372 6.860", "H -2.032 7.871 7.113", "H -0.028 4.705 6.859", "H 1.976 7.870 7.113", "Ga 1.952 2.816 18.236", "As -0.051 9.901 18.228", "Ga 3.950 5.646 20.233", "As -2.061 7.064 20.238", "Ga 1.941 2.810 22.245", "As -0.063 9.895 22.235", "Ga 3.938 5.640 24.240", "As -2.072 7.059 24.250", "Ga 1.929 2.803 26.261", "As -0.075 9.889 26.242", "Ga 3.926 5.635 28.246", "As -2.084 7.054 28.273", "Ga 1.917 2.794 30.296", "As -0.088 9.883 30.247", "Ga 1.952 8.483 18.231", "As -0.051 4.234 18.228", "Ga -0.057 5.646 20.232", "As 1.946 7.064 20.232", "Ga 1.940 8.477 22.235", "As -0.063 4.228 22.234", "Ga -0.069 5.640 24.238", "As 1.935 7.058 24.235", "Ga 1.928 8.471 26.238", "As -0.075 4.221 26.239", "Ga -0.081 5.635 28.241", "As 1.922 7.052 28.238", "Ga 1.916 8.466 30.242", "As -0.087 4.214 30.239", "Ga 3.912 5.623 32.253", "As -2.095 7.056 32.325", "Ga 1.907 2.673 34.470", "As -0.119 9.894 34.273", "Ga 4.198 5.902 36.081", "C -2.103 7.059 36.076", "Ga 1.905 2.686 37.627", "As -0.161 9.905 38.047", "Ga -0.091 5.623 32.241", "As 1.910 7.049 32.241", "Ga 1.904 8.538 34.198", "As -0.075 4.221 34.253", "Ga -0.436 5.878 36.060", "As 1.899 7.012 36.156", "Ga 1.896 8.602 38.027", "As -0.055 4.245 37.991", "Ag 3.079 4.969 40.528", "Ag 1.065 6.413 41.993", "Ag -0.924 7.821 43.478", "Ag -0.908 4.976 40.491", "Ag -0.989 2.184 40.479", "Ag 1.051 9.227 41.978", "Ag 3.066 4.980 43.460", "Ag -2.910 6.413 41.999", "Ag -0.924 2.147 43.482", "Ag 1.110 6.353 39.082", "Ag -0.972 7.849 40.381", "Ag 1.067 3.553 41.977", "Ag -0.939 4.970 43.456", "Ag -2.961 6.402 39.132", "Ag 1.066 3.558 44.991", "Ag -0.942 4.966 46.455", "Ag -2.952 6.376 47.974", "Ag -0.949 2.120 49.481", "Ag 1.050 9.194 50.961", "Ag 3.049 4.941 52.467", "Ag 1.044 6.358 53.959", "Ag 1.058 6.392 44.969", "Ag -0.947 7.800 46.465", "Ag 1.058 3.543 47.977", "Ag -0.953 4.957 49.481", "Ag -2.957 6.364 50.962", "Ag -0.958 2.108 52.467", "Ag 1.044 9.191 53.959", "Ag 1.067 9.223 44.991", "Ag 3.065 4.967 46.453", "Ag 1.056 6.378 47.973", "Ag -0.949 7.787 49.482", "Ag 1.049 3.528 50.961", "Ag -0.958 4.941 52.467", "Ag -2.963 6.358 53.959", "Ag -2.942 6.392 44.972", "Ag -0.946 2.131 46.464", "Ag 1.058 9.210 47.978", "Ag 3.054 4.956 49.482", "Ag 1.051 6.364 50.963", "Ag -0.958 7.775 52.467", "Ag 1.044 3.524 53.959"]}, "notes_on_the_results": {"warnings": ["In r²SCAN a site about halfway to the interior of GaAs differs from the like site there by −0.16 eV, so that reference depends on its depth or its neighbours.", "In r²SCAN the segregation energy from GaAs changes by +0.16 eV at the lower density, so the main value isn't a lone dopant's."]}, "run_times": ["r²SCAN relaxation in our DFT code, 13 runs (110 atoms): 247 to 582 s each on 16 vCPUs (AMD EPYC).", "search of the dopant's sites with the learned potential PET-MAD (110 atoms): 143 s on 16 vCPUs (AMD EPYC).", "r²SCAN single point in our DFT code, 14 runs (110 atoms): 137 to 472 s each on 16 vCPUs (AMD EPYC).", "HSE06 single point in our DFT code, 3 runs (110 atoms): 328 to 784 s each on 60 vCPUs (AMD EPYC, Intel Xeon).", "HSE06 single point in our DFT code, 3 runs (110 atoms): 231 to 359 s each on 32 vCPUs (AMD EPYC).", "r²SCAN relaxation in our DFT code, 3 runs (330 atoms): 375 to 612 s each on 32 vCPUs (AMD EPYC).", "r²SCAN single point in our DFT code, 3 runs (330 atoms): 328 to 1,131 s each on 60 vCPUs (Intel Xeon).", "r²SCAN band edges of a bulk crystal in our DFT code, 2 runs (2 atoms): 5 to 7 s each on 16 vCPUs (AMD EPYC).", "HSE06 band edges of a bulk crystal in our DFT code (2 atoms): 8 s on 16 vCPUs (AMD EPYC)."]}